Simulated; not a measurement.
{"formula": "MgNi4CoO8", "space_group": "P-1", "property": "relaxed structure and formation energy", "method": {"name": "r²SCAN+U (U = 2.4 eV on Ni and 2.3 eV on Co)", "program": "dft", "known_error": "On oxides and halides with a U in our tests, it missed measured formation enthalpies by 0.03 eV per atom and volumes by 1% on average. Its competing phases and elements may have used any of our builds. Put on one zero, their energies agreed within 0.13 meV per atom in nine of ten, but about one magnetic run in fifty ended in another state."}, "notes": ["A learned potential took the relaxation's first steps, and DFT finished it. No distortion of lower symmetry was looked for, except any that an order of spins or orbitals brings, so the crystal may be unstable against one.", "The hull is built from a list of measured and predicted phases of these elements, in the same method. Most of those were relaxed by a learned potential and then loosely by DFT, which in a few left the potential's cell as it was.", "The energies of the metals with a U, and of O₂, F₂ and Cl₂, each have a shift that is fitted to measured formation enthalpies.", "A label such as Ni1 counts that element's sites, in the structure's order.", "The formation energy is relative to hcp Mg, Ni's fitted energy, Co's fitted energy and O₂'s fitted energy.", "The relaxed crystal is itself among the listed phases, one from the Materials Project.", "In our tests on oxides, the gap in r²SCAN with a U missed measured ones by 0.5 eV on average, and was about as often too wide as too narrow.", "r²SCAN+U can choose the wrong magnetic order, or give one to a crystal that really has none."], "caution": "Some of these results are doubtful; see the notes after them.", "values": {"formation_energy_eV_per_atom": -1.35, "energy_above_hull_meV_per_atom": 30, "band_gap_eV": 1.07, "gap_is_direct": false, "least_direct_gap_eV": 1.44, "density_g_per_cm3": 5.31, "volume_Å3_per_atom": 9.97, "magnetic_order": "ferrimagnetic", "kind_of_order_is_decided_in_this_method": true, "net_moment_μB_per_formula_unit": 1.0, "dimensions_of_bonding": 3, "is_polar": false, "nearest_neighbours_Å": {"Co–O": 1.86, "Ni–O": 1.87, "Mg–O": 2.07}, "neighbours": {"Mg": "6 O at 2.07 Å [MgO₆ octahedron, angles 79 to 101°]", "Ni1, Ni3 and Ni4": "6 O at 2.06 to 2.08 Å [NiO₆ octahedron, angles 79 to 101°]", "Ni2": "6 O (2 at 1.87 and 4 at 1.88 Å) [NiO₆ octahedron, angles 82 to 98°]", "Co": "6 O (2 at 1.86, 2 at 1.88 and 2 at 1.91 Å) [CoO₆ octahedron, angles 81 to 99°]", "O1": "1 Co at 1.86 Å, 3 Ni (2 at 2.07 and 1 at 2.08 Å) and 1 Mg at 2.07 Å", "O2": "1 Co at 1.88 Å, 2 Ni at 1.88 and 2.06 Å and 1 Mg at 2.07 Å", "O3": "3 Ni (1 at 1.88, 1 at 2.06 and 1 at 2.07 Å) and 1 Co at 1.91 Å", "O4": "4 Ni at 1.87 to 2.08 Å and 1 Mg at 2.07 Å"}, "shortest_distances_of_other_pairs_Å": {"Mg–Ni": 2.87, "Ni–Ni": 2.87, "Ni–Co": 2.87, "Mg–Co": 2.91}, "lowest_mixture_of_other_formulas": [{"formula": "Ni7O8", "space_group": "Fm-3m", "share_of_atoms": 0.555, "formation_energy_eV_per_atom": -1.166, "structure_is_from": "our own calculations"}, {"formula": "MgCo2O4", "space_group": "Fd-3m", "share_of_atoms": 0.25, "formation_energy_eV_per_atom": -1.78, "structure_is_from": "the Materials Project"}, {"formula": "Mg4Ni3O8", "space_group": "I4/mmm", "share_of_atoms": 0.134, "formation_energy_eV_per_atom": -2.152, "structure_is_from": "our own calculations"}, {"formula": "O2", "share_of_atoms": 0.061}], "energy_above_that_mixture_meV_per_atom": 30}, "structure": {"cell": {"a": 5.733, "b": 5.815, "c": 5.828, "alpha": 89.69, "beta": 119.52, "gamma": 119.59}, "sites": [["Mg", "1a", 0, 0, 0], ["Ni", "1d", 0.5, 0, 0], ["Ni", "1f", 0.5, 0, 0.5], ["Ni", "1g", 0, 0.5, 0.5], ["Ni", "1h", 0.5, 0.5, 0.5], ["Co", "1b", 0, 0, 0.5], ["O", "2i", 0.0009, 0.7749, 0.7273], ["O", "2i", 0.0441, 0.7941, 0.2951], ["O", "2i", 0.4634, 0.2097, 0.7086], ["O", "2i", 0.5011, 0.2276, 0.2726]], "relaxed_in": "r²SCAN+U (U = 2.4 eV on Ni and 2.3 eV on Co)", "before_relaxation": {"source": "a calculated one from the Materials Project", "space_group": "P-1", "cell": {"a": 5.759, "b": 5.882, "c": 5.893, "alpha": 90.35, "beta": 119.22, "gamma": 119.3}, "sites": [["Mg", "1a", 0, 0, 0], ["Ni", "1d", 0.5, 0, 0], ["Ni", "1f", 0.5, 0, 0.5], ["Ni", "1g", 0, 0.5, 0.5], ["Ni", "1h", 0.5, 0.5, 0.5], ["Co", "1b", 0, 0, 0.5], ["O", "2i", 0.0009, 0.7719, 0.7295], ["O", "2i", 0.042, 0.7915, 0.2936], ["O", "2i", 0.4559, 0.2074, 0.7058], ["O", "2i", 0.4995, 0.2248, 0.2739]]}}, "notes_on_the_results": {"notes": ["Through its 6 O, Mg shares edges with 6 Ni and 2 Co, and corners with 6 Ni. Through their 6 O, Ni1 and Ni4 each share edges with 2 Mg, 4 Ni and 2 Co, and corners with 6 Ni (Ni–O–Ni 166 to 170°). Through its 6 O, Ni2 shares edges with 2 Mg, 6 Ni and 2 Co. Through its 6 O, Ni3 shares edges with 6 Ni and 2 Co, and corners with 6 Mg. Through its 6 O, Co shares edges with 2 Mg and 8 Ni.", "Learned potentials relaxed some other structures of this formula and put them higher, and DFT didn't calculate them, so one may still be lower. The nearest are in space groups C2/m and Cm, and are estimated to lie about 45 and 50 meV per atom higher.", "Occupations of the d shells' natural orbitals, out of 1 for each spin, with U = 2.3 eV on Co and 2.4 eV on Ni: Ni1, majority 1.00 × 2, 0.99 × 3 and minority 1.00, 0.99 × 2, 0.16 × 2; Ni2, majority 1.00 × 2, 0.99, 0.55, 0.54 and minority 1.00 × 2, 0.99, 0.54, 0.52; Ni3, majority 1.00 × 4, 0.99 and minority 1.00, 0.99 × 2, 0.15, 0.14; Ni4, majority 1.00 × 2, 0.99 × 3 and minority 1.00, 0.99 × 2, 0.16 × 2. Other sites are left out.", "The electrons with a U may settle in several states, and this is the lowest that a search found in this cell.", "The band gap runs from the top of the valence bands at Γ in the majority spin to the bottom of the conduction bands at the zone-boundary point k = (0, 0.5, −0.5) in the other. The least direct gap within one spin lies at Γ. Here k is in the reciprocal axes of the conventional cell."]}, "run_times": {"relaxation_and_ground_state": ["The learned potential PET-OMat, first guess at the structure, which DFT may not use (14 atoms): 10 s on 4 vCPUs (AMD EPYC).", "r²SCAN+U single point, 7 runs (14 atoms): from 11 s (48 k-points, spin-polarised, light settings) to 54 s (4×4×4 k-mesh, spin-polarised) on 4 vCPUs (AMD EPYC), summing to 3.5 min.", "r²SCAN+U single point, 49 runs (spin-polarised): from 10 s (14 atoms, 5×5×5 k-mesh, light settings) to 63 s (14 atoms, 210 k-points, light settings) on 16 vCPUs (AMD EPYC), summing to 25 min.", "r²SCAN+U search for the lowest filling of the orbitals, 3 runs (14 atoms, 3×3×3 k-mesh, spin-polarised, light settings): 31 s to 7.4 min each on 4 vCPUs (AMD EPYC), summing to 14 min.", "r²SCAN+U relaxation, 4 runs (14 atoms, spin-polarised): from 18 s (4×4×4 k-mesh, 6 steps) to 75 s (6×6×6 k-mesh, 7 steps) on 16 vCPUs (AMD EPYC), summing to 2.8 min.", "r²SCAN+U single point, 3 runs (14 atoms, 4×4×4 k-mesh, spin-polarised): 51 to 97 s each on 4 vCPUs (AMD EPYC), summing to 4.1 min.", "r²SCAN+U single point, 2 runs (14 atoms, 210 k-points, spin-polarised, light settings): 55 to 62 s each on 16 vCPUs (AMD EPYC).", "r²SCAN+U single point with band energies, 2 runs (14 atoms, 7×7×7 k-mesh, spin-polarised): 28 s (bands at 29 k-points) and 44 s (bands at 231 k-points) on 16 vCPUs (AMD EPYC).", "Together these used 9.7 vCPU-hours."]}}